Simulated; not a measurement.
{"formula": "CoAl2O4", "space_group": "Fd-3m", "property": "band gap and magnetic moments under pressure", "method": {"name": "r²SCAN+U (U = 2.3 eV on Co), from cells of slightly less and more volume with the shape and atoms relaxed, at 0 K", "program": "dft", "known_error": "In our tests of r²SCAN on nine mostly stiff crystals without moments, the gap's dE/d ln V was on average 1.0 eV from the measured one and its dE/dP 7 meV per GPa, though a soft crystal's error per GPa can be many times that, and those tests say nothing of a magnet's slopes."}, "notes": ["The remaining notes are on the crystal's structure and ground state.", "In our tests on oxides, the gap in r²SCAN with a U missed measured ones by 0.5 eV on average, and was about as often too wide as too narrow.", "r²SCAN+U can choose the wrong magnetic order, or give one to a crystal that really has none."], "caution": "Some of these results are doubtful; see the notes after them.", "values": {"gap_slope_with_pressure_meV_per_GPa": -2.7, "gap_slope_with_log_volume_eV": 0.57, "least_direct_gap_slope_with_log_volume_eV": 0.51, "log_moment_slope_with_log_volume": 0.04, "hydrostatic_bulk_modulus_GPa": 211}, "structure": {"origin_choice": 2, "cell": {"a": 8.107}, "sites": [["Co", "8a", 0.125, 0.125, 0.125], ["Al", "16d", 0.5, 0.5, 0.5], ["O", "32e", 0.2647, 0.2647, 0.2647]], "relaxed_in": "r²SCAN+U (U = 2.3 eV on Co)", "starting_structure": "a calculated one from the Materials Project"}, "ground_state": {"method": "r²SCAN+U", "program": "dft", "energy_above_hull_meV_per_atom": 0, "band_gap_eV": 4.04, "magnetic_order": "antiferromagnetic"}, "notes_on_the_results": {"notes": ["With 2% less and more volume (steps of 0.02 in ln V), and the shape and atoms relaxed, in the same magnetic order, the pressure changes by +4.40 and −4.05 GPa, which is a bulk modulus of 211 GPa.", "The r²SCAN+U gap changes by −12 meV when squeezed and by +11 meV when stretched, so dE/d ln V is 0.57 eV and dE/dP is −2.7 meV per GPa.", "The least direct gap changes by −11 meV when squeezed and by +10 meV when stretched, so its dE/d ln V is 0.51 eV and its dE/dP is −2.4 meV per GPa.", "The integral of the spin density's size, which is 0.43 μB per atom, changes by −0.08% when squeezed and by +0.07% when stretched, so d ln m/d ln V is 0.04.", "A slope of under 1 eV in the volume is within the method's error, so even its sign is unsure."]}, "run_times": {"this_property": ["r²SCAN+U relaxation in a fixed cell, 3 runs (14 atoms, 7×7×7 k-mesh, spin-polarised): from 7 s (1 step) to 12 s (3 steps) on 16 vCPUs (AMD EPYC), summing to 30 s.", "r²SCAN+U single point with band energies, 3 runs (14 atoms, 7×7×7 k-mesh, bands at 24 k-points, spin-polarised): 16 to 20 s each on 4 vCPUs (AMD EPYC), summing to 53 s.", "Together these used 12 vCPU-minutes."]}}